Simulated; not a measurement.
{"formula": "TiCoSn", "space_group": "Pnma", "property": "Mössbauer parameters", "of": {"nucleus": "119Sn"}, "method": {"name": "r²SCAN", "program": "dft", "known_error": "In our tests its isomer shifts missed 27 measured ones by 0.12 mm/s on average, and its splittings were typically a quarter off, and too large for tin(II)."}, "notes": ["The parameters are for atoms at rest. Velocities are for the γ ray of 23.87 keV. The splitting has the sign of eQVzz, for the excited level's tabulated quadrupole moment Q of −132 mb (Stone, IAEA, INDC(NDS)-0833, 2021).", "The hyperfine field rests on the calculated magnetic order, leaves out its orbital and dipolar parts, and isn't given as a value. At Sb in Pd₂MnSb it was 15% too large (Phys. Rev. C 13, OSTI 7362589).", "The isomer shift is against CaSnO₃ or SnO₂, from the density at the nucleus by a straight line that is fitted to the measured shifts of 27 sites. How well it ranks similar crystals hasn't been tested.", "Spin–orbit coupling is left out, which can move the gradients at and beside Sn. In our tests it moved some heavy elements' by next to nothing, and Bi's in Bi₂Se₃ by over half.", "The gradients are those of the magnetic state, whose order, uneven filling of the orbitals or slight distortion can give a site a gradient or an asymmetry that the structure's symmetry forbids.", "The remaining notes are on the crystal's structure and ground state.", "r²SCAN puts the magnetic metals Cr, Fe and Co too low in energy beside many of their compounds, so one that has been made can seem unstable, most of all where that element is among its competing phases.", "r²SCAN can give a metal moments that are too large, or that the real one lacks, and can choose the wrong order."], "caution": "The crystal's structure or ground state is in some doubt; see the notes after the results.", "values": {"sites": {"Sn": {"isomer_shift_mm_per_s": 1.57, "quadrupole_splitting_mm_per_s": -0.63, "Vzz_1e21_V_per_m2": 7.6, "asymmetry": 0.12, "Vzz_axis": "at 80° to its shortest bond (to Co)", "contact_hyperfine_field_T": null}}}, "structure": {"cell": {"a": 6.384, "b": 4.248, "c": 7.348}, "sites": [["Ti", "4c", 0.0001, 0.25, 0.2499], ["Co", "4c", 0.1372, 0.25, 0.5721], ["Sn", "4c", 0.233, 0.25, 0.9121]], "relaxed_in": "r²SCAN", "starting_structure": "a guess, made by putting other elements into a known structure and scaling its cell"}, "ground_state": {"method": "r²SCAN", "program": "dft", "energy_above_hull_meV_per_atom": 122, "magnetic_order": "antiferromagnetic"}, "notes_on_the_results": {"notes": ["At Sn the calculation gives a contact hyperfine field of size 2.1 T.", "By Löwdin's projections, Sn's valence shell holds 1.42 s and 3.33 p electrons, of which the p orbital along the axis of Vzz holds 1.06 electrons, and the two across it 1.14 each on average. These counts move charge from anions to cations, so they compare only between sites with like neighbours, and to about 0.03 electron. In our tests an imbalance of under 0.2 electron followed the gradient poorly. In a few test crystals an s electron was worth about +3.6 mm/s of shift, and a p electron −0.4.", "The remaining notes are on the crystal's structure and ground state.", "The crystal's relaxation moved far from the starting structure.", "Another structure of this formula, one from the Materials Project in space group F-43m, lies 33 meV per atom below the crystal."]}, "run_times": {"this_property": ["r²SCAN single point with electric field gradients, 2 runs (12 atoms, spin-polarised): 56 s (432 k-points) and 1.7 min (924 k-points) on 16 vCPUs (AMD EPYC).", "r²SCAN single point (12 atoms, 432 k-points, spin-polarised): 80 s on 16 vCPUs (AMD EPYC).", "Together these used 63 vCPU-minutes."]}}